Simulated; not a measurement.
{"formula": "Ca6PdAg5", "space_group": "Cmmm", "property": "relaxed structure and formation energy", "method": {"name": "r²SCAN", "program": "dft", "known_error": "On alloys and other crystals with few anions or none in our tests, it missed measured formation enthalpies by 0.05 eV per atom and volumes by 1.5% on average. Its competing phases and elements may have used any of our builds. Put on one zero, their energies agreed within 0.13 meV per atom in nine of ten, but about one magnetic run in fifty ended in another state."}, "notes": ["A learned potential took the relaxation's first steps, and DFT finished it. No distortion of lower symmetry was looked for, except any that an order of spins or orbitals brings, so the crystal may be unstable against one.", "The hull is built from a list of measured and predicted phases of these elements, in the same method. Most of those were relaxed by a learned potential and then loosely by DFT, which in a few left the potential's cell as it was.", "In our tests the cohesive energies of 22 transition metals missed by 0.4 eV per atom on average, and a compound carries its elements' errors in proportion.", "The states at the Fermi level are averaged over about 0.1 eV.", "A label such as Ca1 counts that element's sites, in the structure's order.", "The formation energy is relative to fcc Ca, fcc Pd (ferromagnetic in r²SCAN, unlike the real metal; the moments lower that metal by about 10 meV per Pd atom) and fcc Ag.", "Our list of phases has no other structure of this formula, so none was compared."], "values": {"formation_energy_eV_per_atom": -0.342, "energy_above_hull_meV_per_atom": 32, "cohesive_energy_eV_per_atom": 2.92, "band_gap_eV": 0.0, "states_at_fermi_level_per_eV_per_atom": 0.72, "unenhanced_sommerfeld_coefficient_mJ_per_K2_per_mol_of_atoms": 1.7, "density_g_per_cm3": 5.02, "volume_Å3_per_atom": 24.41, "magnetic_order": "none", "dimensions_of_bonding": 3, "is_polar": false, "nearest_neighbours_Å": {"Ca–Pd": 3.1, "Ca–Ag": 3.13}, "neighbours": {"Ca1": "2 Pd at 3.13 Å, 6 Ag (2 at 3.17, 2 at 3.20 and 2 at 3.21 Å) and 6 Ca (1 at 3.54, 4 at 3.61 and 1 at 3.76 Å)", "Ca2": "1 Pd at 3.10 Å, 7 Ag at 3.13 to 3.21 Å and 6 Ca at 3.60 to 3.74 Å", "Pd": "8 Ca (4 at 3.10 and 4 at 3.13 Å) and 6 Ag (2 at 3.65 and 4 at 3.69 Å)", "Ag1": "8 Ca (4 at 3.13 and 4 at 3.20 Å), 2 Pd at 3.65 Å and 4 Ag at 3.67 Å", "Ag2": "8 Ca (4 at 3.15, 2 at 3.16 and 2 at 3.17 Å), 4 Ag (2 at 3.59 and 2 at 3.65 Å) and 2 Pd at 3.69 Å", "Ag3": "8 Ca (4 at 3.18 and 4 at 3.21 Å) and 6 Ag (2 at 3.62, 2 at 3.65 and 2 at 3.67 Å)"}, "lowest_mixture_of_other_formulas": [{"formula": "CaAg", "space_group": "Pnma", "share_of_atoms": 0.667, "formation_energy_eV_per_atom": -0.308, "structure_is_by_analogy": true}, {"formula": "Ca2PdAg", "space_group": "P2_1/m", "share_of_atoms": 0.333, "formation_energy_eV_per_atom": -0.508, "structure_is_from": "Alexandria"}], "energy_above_that_mixture_meV_per_atom": 32}, "structure": {"cell": {"a": 5.174, "b": 15.496, "c": 7.306}, "sites": [["Ca", "4k", 0, 0, 0.2424], ["Ca", "8n", 0, 0.3373, 0.2465], ["Pd", "2b", 0.5, 0, 0], ["Ag", "2c", 0.5, 0, 0.5], ["Ag", "4i", 0, 0.1699, 0], ["Ag", "4j", 0, 0.1682, 0.5]], "relaxed_in": "r²SCAN", "before_relaxation": {"source": "a calculated one from the Alexandria database", "space_group": "Cmmm", "cell": {"a": 5.195, "b": 15.469, "c": 7.462}, "sites": [["Ca", "4k", 0, 0, 0.2411], ["Ca", "8n", 0, 0.3373, 0.2457], ["Pd", "2b", 0.5, 0, 0], ["Ag", "2c", 0.5, 0, 0.5], ["Ag", "4i", 0, 0.1701, 0], ["Ag", "4j", 0, 0.168, 0.5]]}}, "notes_on_the_results": {"notes": ["The CaAg in the mixture lies 2 meV per atom below a measured form, which is in space group Cmcm (COD 1509163).", "No lower state came from starting with parallel or opposed spins."]}, "run_times": {"relaxation_and_ground_state": ["The learned potential PET-MAD, first guess at the structure, which DFT may not use (12 atoms): 10 s on 4 vCPUs (AMD EPYC).", "r²SCAN single point, 3 runs (12 atoms): from 17 s (160 k-points, light settings) to 23 s (48 k-points, spin-polarised) on 4 vCPUs (AMD EPYC), summing to 58 s.", "r²SCAN single point, 9 runs: from 8 s (12 atoms, 144 k-points, spin-polarised, light settings) to 29 s (24 atoms, 80 k-points, spin-polarised, light settings) on 16 vCPUs (AMD EPYC), summing to 2.6 min.", "r²SCAN relaxation, 2 runs (12 atoms): 16 s (144 k-points, 5 steps) and 23 s (320 k-points, 4 steps) on 16 vCPUs (AMD EPYC).", "r²SCAN single point with band energies (12 atoms, 160 k-points, bands at 152 k-points): 22 s on 16 vCPUs (AMD EPYC).", "Together these used 62 vCPU-minutes."]}}